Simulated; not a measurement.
{"formula": "Ag6AuGe", "space_group": "Amm2", "property": "orbital make-up of the electronic states", "method": {"name": "r²SCAN, with Löwdin's projections of the states", "program": "our DFT code", "known_error": "In our tests on 61 crystals, our DFT code and VASP agreed within 0.05 eV on a centre and 1 point on a share nine times in ten, but another choice of orbitals often changes a share by 10 to 60% of itself, and typically moves a centre by 0.1 eV, or by 0.3 for an early metal's d and 0.7 for a metal's p."}, "notes": ["Our DFT code projects the states on free atoms' orbitals, made orthogonal by Löwdin's method, and our own script averages over energy, so counts and shares are approximate.", "A shell's centre is the mean energy of the middle 80% of its filled states, over all its element's atoms, and its marks are the means around their 10% and 90% points. Its count includes its share of the bonds, so a formally empty shell has one too.", "Energies are from the Fermi level, and states are counted down to −12 eV, or −17 for Ge 4s and Ge 4p. A shell may have gaps between its marks, so its centre is a mean and needn't be a level. Weight in a distant band can pull a mark far out, and the centre too.", "Densities of states are of both spins, and are converged to about 5%, except beside narrow peaks and in dips. Those at the Fermi level are averaged over about 0.1 eV, so beside a steep edge they take in its tail.", "These states are calculated without spin–orbit coupling, which would split Au 5d."], "caution": "Some of these results are doubtful; see the notes after them.", "structure": {"cell": {"a": 4.755, "b": 5.787, "c": 10.07}, "sites": [["Ag", "2a", 0, 0, 0], ["Ag", "2b", 0.5, 0, 0.1639], ["Ag", "4d", 0, 0.2481, 0.2516], ["Ag", "4e", 0.5, 0.2497, 0.9136], ["Au", "2a", 0, 0, 0.5034], ["Ge", "2b", 0.5, 0, 0.6636]], "relaxed_in": "r²SCAN", "starting_structure": "a calculated one from the Alexandria database"}, "values": {"filled_shells": {"Ag 4d": {"electrons_per_atom": 9.9, "centre_eV": -4.88, "lower_mark_eV": -6.3, "upper_mark_eV": -3.5}, "Au 5d": {"electrons_per_atom": 9.7, "centre_eV": -4.56, "lower_mark_eV": -6.3, "upper_mark_eV": -3.0}, "Ge 4s": {"electrons_per_atom": 1.8, "centre_eV": -8.3, "lower_mark_eV": -10.2, "upper_mark_eV": -2.0}, "Ge 4p": {"electrons_per_atom": 3.2, "centre_eV": -3.5, "lower_mark_eV": -6.6, "upper_mark_eV": -0.6}}, "states_at_the_fermi_level_per_eV_per_atom": 0.27, "mean_states_per_eV_per_atom_in_ranges_from_the_fermi_level": {"−1.5 to 0 eV": 0.28, "−0.3 to 0 eV": 0.24, "0 to 0.3 eV": 0.26, "0 to 1.5 eV": 0.28}, "shares_at_the_fermi_level_percent": {"Ge 4p": 25, "Ag 4d": 12, "Au 5d": 4, "Ge 4s": 4, "the rest": 55}, "states_at_the_fermi_level_per_eV_per_atom_of_its_element": {"Ag 4d": 0.045, "Au 5d": 0.089, "Ge 4s": 0.081, "Ge 4p": 0.54}}, "ground_state": {"method": "r²SCAN", "program": "our DFT code", "energy_above_hull_meV_per_atom": 74, "magnetic_order": "none"}, "notes_on_the_results": {"notes": ["Within 1.5 eV of the Fermi level the density of states, per eV and atom and averaged over about 0.1 eV, is highest (0.34) at −1.20 eV. Within 1.5 eV of the Fermi level it is lowest (0.20) at −0.25 eV.", "The rest of the states lies in shells that aren't named, such as most elements' outer s, or in no orbital, as between the atoms. At the Fermi level it is so large that the named shells are a poor description. Most metals' empty p shells aren't projected on, so their neighbours' counts and shares take in part of that weight."]}, "run_times": {"this_property": ["Our DFT code, r²SCAN single point with density of states (8 atoms, 392 k-points, 2,366-point k-mesh for the density of states): 45 s on 16 vCPUs (Intel Xeon)."]}}